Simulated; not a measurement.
{"material": "amorphous Nb₅₁Ta₃₇La₁₂ oxide", "family": "optical oxide films and glasses", "design": {"base": "Nb", "second": "Ta", "second_percent": 37, "third": "La", "third_percent": 12, "fourth": null, "fourth_percent": 0}, "nominal_atomic_percent": {"La": 3.55, "Nb": 15.09, "O": 70.41, "Ta": 10.95}, "method": "One cell of this glass, which learned potentials quenched from the melt and DFT then relaxed. One cell's values scatter about the glass's. Springs kept the hot anions from pairing. So fast a quench leaves more disorder than a real glass has, and the composition may really crystallise or unmix. VASP then calculated the cells in r²SCAN+rVV10 at one k-point, without spin. A cell counts as relaxed if no force is over 0.15 eV/Å. A learned potential proposes how the ions follow a strain or a field, and directions in which it slides are pinned. That can leave one cell's modulus a fifth too high. The moduli are Voigt's averages, an upper bound. Neighbours are counted within 1.32 times the cation's usual distance to its three nearest anions, and their means are over the cations. The mean bond length averages each kind of bond's median. The formation energy is from the elements' crystals and molecules, whose runs had their own cutoff and k-meshes, with no correction. The electrons' responses are plain r²SCAN's. The spectrum is of independent electrons on a finer mesh, with the empty bands raised by HSE06's shift. Tauc's line is fitted where α is 30,000 to 200,000 per cm, and no gap is given where it ends well below the cells' lowest transitions. The index is at 633 nm, from ε∞ in a finite field, with that spectrum's dispersion.", "check_against_measurements": {"summary": "Against measurements on dense films and bulk glasses of oxides and oxynitrides, this method's mean error, and its root-mean-square error in a change, were: density 1% low and 5% (45 cases); Young's modulus 18% low and 21% (29 cases); index 1% high and 3% (34 cases); dielectric constant κ 3% low and 37% (76 cases); Tauc gap 13% low and 23% (31 cases, and 1 with no value). Over amorphous materials of all sorts, they were 1% high and 2% for 50 bond lengths, and 1% high and 13% for 53 coordination numbers. No formation energy or thermal conductivity was compared.", "properties": {"density": {"bar": "met", "least_change_taken_as_resolved": "12%"}, "Young's modulus": {"bar": "missed, with an error in a change of 21% (23% among films), against a bar of 11% and 64% for predicting no change", "least_change_taken_as_resolved": "26%"}, "refractive index": {"bar": "missed, with an error in a change of 4.1% among films, against a bar of 3.5% and 19% for predicting no change", "least_change_taken_as_resolved": "7%"}, "dielectric constant κ": {"bar": "missed, with an error in a change of 37% (45% among films), against a bar of 15% and 90% for predicting no change", "least_change_taken_as_resolved": "57%"}, "Tauc gap": {"bar": "missed, with an error in a change of 23%, against a bar of 9% and 39% for predicting no change", "least_change_taken_as_resolved": "26%"}, "mean bond length": {"bar": "missed, with an error in a change of 2.7% among films, against a bar of 2% and 22% for predicting no change", "least_change_taken_as_resolved": "4%"}, "mean coordination number": {"bar": "missed, with an error in a change of 13% (15% among films), against a bar of 10% and 69% for predicting no change", "least_change_taken_as_resolved": "17%"}}}, "atoms_in_the_cell": {"La": 3, "Nb": 16, "O": 72, "Ta": 11}, "density_g_per_cm3": 5.411, "youngs_modulus_gpa": 55.266, "mean_coordination": 5.567, "mean_bond_length_angstrom": 2.026, "formation_energy_ev_per_atom": -2.983, "bulk_modulus_gpa": 53.534, "shear_modulus_gpa": 20.809, "failures": [], "structure_from_the_learned_potential": {"cubic_cell_side_angstrom": 11.713, "positions_angstrom": {"La": [[2.306, 5.107, 3.579], [4.266, 10.932, 2.067], [0.965, 7.345, 6.725]], "Nb": [[3.634, 5.853, 8.161], [6.374, 8.3, 1.058], [11.58, 0.087, 4.438], [0.173, 9.698, 2.097], [6.52, 6.474, 4.277], [3.999, 8.894, 8.17], [11.484, 10.539, 8.35], [9.06, 6.359, 8.961], [2.66, 1.402, 4.876], [7.654, 1.811, 1.338], [7.469, 2.926, 4.969], [4.32, 0.174, 10.046], [3.499, 4.511, 11.472], [7.689, 0.318, 9.742], [0.074, 4.786, 9.046], [3.77, 7.902, 4.797]], "O": [[8.947, 10.832, 10.246], [4.838, 9.007, 0.559], [7.835, 8.944, 0.083], [10.192, 11.236, 7.195], [1.307, 1.11, 3.386], [2.023, 7.389, 4.476], [8.926, 1.718, 8.9], [9.249, 3.788, 5.609], [3.0, 3.131, 4.41], [1.65, 5.273, 8.153], [3.547, 1.644, 6.696], [10.726, 9.436, 0.453], [7.9, 6.346, 7.421], [1.01, 0.604, 5.827], [11.556, 7.847, 2.576], [9.82, 2.24, 1.379], [0.29, 3.624, 2.67], [5.114, 7.115, 8.267], [0.64, 1.531, 0.3], [2.651, 7.671, 8.597], [6.625, 9.757, 2.427], [7.472, 11.525, 7.876], [7.656, 1.65, 11.163], [0.447, 10.075, 4.056], [3.517, 9.092, 6.408], [5.287, 3.849, 11.126], [2.307, 3.213, 11.047], [6.51, 7.011, 2.511], [3.842, 0.313, 4.101], [11.158, 11.599, 2.313], [3.706, 0.322, 11.707], [4.429, 4.11, 7.964], [4.122, 9.105, 3.538], [10.767, 9.173, 9.341], [10.699, 1.954, 4.041], [3.231, 5.104, 1.443], [9.872, 4.344, 8.374], [7.205, 11.149, 4.772], [10.124, 5.485, 3.393], [7.878, 2.344, 3.359], [9.588, 7.078, 10.725], [0.39, 4.604, 5.265], [8.533, 1.545, 6.173], [1.831, 9.948, 1.583], [6.106, 11.236, 10.432], [4.482, 6.288, 4.024], [7.552, 3.877, 1.138], [7.994, 4.999, 9.955], [0.29, 2.813, 9.119], [5.861, 9.434, 8.038], [6.732, 4.636, 4.606], [0.523, 0.046, 9.587], [3.436, 5.802, 10.207], [8.194, 9.28, 6.47], [6.02, 1.194, 1.67], [10.866, 6.527, 8.35], [0.187, 5.177, 10.706], [5.888, 2.127, 5.618], [5.524, 1.443, 8.854], [5.919, 7.682, 5.688], [8.271, 7.054, 4.474], [9.297, 9.049, 3.017], [3.539, 10.34, 9.309], [7.058, 3.413, 7.459], [6.353, 6.517, 0.041], [3.269, 6.26, 6.418], [2.918, 1.349, 9.359], [10.826, 7.636, 5.376], [9.676, 11.181, 4.634], [8.444, 0.064, 1.9], [8.186, 8.168, 9.016], [0.939, 9.639, 7.347]], "Ta": [[1.283, 1.705, 10.211], [10.787, 3.917, 4.255], [6.875, 4.799, 11.421], [7.055, 8.121, 7.375], [8.433, 11.231, 6.282], [9.519, 8.962, 10.858], [11.478, 1.848, 1.958], [5.068, 2.446, 7.35], [8.18, 10.555, 3.225], [10.094, 7.376, 3.773], [8.818, 2.971, 7.589]]}}, "structure_relaxed_by_dft": {"cubic_cell_side_angstrom": 11.569, "positions_angstrom": {"La": [[2.296, 4.93, 3.519], [4.122, 10.73, 1.857], [0.92, 7.149, 6.599]], "Nb": [[3.649, 5.849, 8.069], [6.249, 8.039, 0.836], [11.272, 0.009, 4.584], [0.097, 9.577, 2.061], [6.41, 6.342, 4.158], [4.009, 8.898, 7.938], [0.028, 10.719, 7.948], [9.087, 6.325, 8.925], [2.612, 1.21, 4.846], [7.428, 1.802, 1.374], [7.198, 2.793, 5.004], [4.359, 0.247, 9.926], [3.602, 4.523, 11.393], [7.6, 0.537, 9.675], [0.191, 4.628, 8.993], [3.687, 7.793, 4.654]], "O": [[8.694, 10.989, 10.547], [4.726, 8.778, 0.301], [7.722, 8.738, 11.527], [10.275, 11.245, 6.597], [1.173, 0.991, 3.495], [1.951, 7.22, 4.338], [8.941, 1.749, 8.853], [9.052, 3.698, 5.568], [2.933, 2.967, 4.46], [1.694, 5.234, 8.04], [3.375, 1.33, 6.706], [10.604, 9.472, 0.373], [7.85, 6.21, 7.418], [1.003, 0.417, 5.95], [11.339, 7.73, 2.457], [9.596, 2.226, 1.48], [0.292, 3.5, 2.723], [5.169, 7.079, 8.135], [0.548, 1.422, 0.325], [2.712, 7.667, 8.461], [6.381, 9.555, 2.243], [7.759, 11.192, 7.999], [7.465, 2.131, 11.008], [0.299, 9.903, 4.066], [3.521, 9.079, 6.179], [5.246, 3.673, 10.871], [2.347, 3.202, 11.282], [6.506, 6.885, 2.403], [3.787, 0.194, 3.948], [10.874, 11.42, 2.357], [3.154, 0.412, 11.339], [4.313, 4.07, 7.823], [3.997, 8.911, 3.31], [10.492, 9.714, 9.054], [10.484, 1.884, 4.129], [3.447, 5.17, 1.497], [9.91, 4.279, 8.238], [6.952, 10.903, 4.753], [9.923, 5.347, 3.302], [7.535, 2.093, 3.414], [9.725, 7.199, 10.545], [0.337, 4.603, 5.27], [8.241, 1.479, 6.203], [1.762, 9.865, 1.564], [5.991, 11.326, 10.676], [4.413, 6.152, 3.935], [7.327, 3.865, 1.399], [8.234, 4.93, 10.006], [0.619, 2.752, 9.207], [5.871, 9.39, 7.861], [6.592, 4.504, 4.544], [1.007, 0.134, 9.245], [3.395, 5.754, 10.07], [8.184, 9.091, 6.329], [5.749, 1.216, 1.538], [10.833, 6.488, 8.235], [0.209, 5.165, 10.621], [5.594, 2.122, 5.72], [5.741, 1.197, 8.662], [5.84, 7.591, 5.557], [8.142, 6.896, 4.514], [9.016, 8.863, 2.908], [3.576, 10.415, 8.983], [6.937, 3.41, 7.526], [6.258, 6.188, 11.523], [3.282, 6.266, 6.308], [3.39, 1.807, 9.238], [10.662, 7.562, 5.251], [9.341, 11.006, 4.422], [8.161, 0.029, 1.79], [8.169, 8.141, 8.885], [1.016, 9.441, 7.254]], "Ta": [[1.63, 1.623, 10.325], [10.609, 3.854, 4.259], [6.923, 4.457, 11.274], [7.0, 7.952, 7.262], [8.302, 11.015, 6.159], [9.413, 9.066, 10.59], [11.254, 1.736, 2.002], [4.76, 2.289, 7.45], [7.873, 10.355, 3.121], [9.887, 7.246, 3.678], [8.694, 3.001, 7.511]]}}, "run_times": ["melt and quench on the learned potential PET-MAD-S 1.6 (with VASP's single points, to correct its pressure), 6 runs (101 to 102 atoms): 9,878 to 11,920 s each on 4 vCPUs (AMD EPYC).", "r²SCAN+rVV10 relaxation in VASP, 6 runs (101 to 102 atoms): 613 to 3,065 s each on 16 vCPUs (AMD EPYC).", "r²SCAN response to a field in VASP, 4 runs (101 to 102 atoms): 2,484 to 8,393 s each on 16 vCPUs (AMD EPYC, Intel Xeon).", "r²SCAN+rVV10 force constants in VASP, 4 runs (101 to 102 atoms): 636 to 1,177 s each on 16 vCPUs (AMD EPYC, Intel Xeon).", "r²SCAN+rVV10 elastic constants in VASP, 6 runs (101 to 102 atoms): 1,484 to 2,147 s each on 16 vCPUs (AMD EPYC, Intel Xeon).", "HSE06 levels in VASP, 4 runs (101 to 102 atoms): 393 to 419 s each on 16 vCPUs (AMD EPYC, Intel Xeon).", "r²SCAN optical spectrum in VASP, 4 runs (101 to 102 atoms): 950 to 1,275 s each on 16 vCPUs (AMD EPYC, Intel Xeon).", "r²SCAN response to a field in VASP (again, by damped steps, as the Born charges had missed their sum rule) (101 atoms): 5,956 s on 16 vCPUs (AMD EPYC)."]}